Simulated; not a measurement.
{"formula": "YAu4Zn2Al", "space_group": "R-3m", "property": "optical response and colour of a metal", "method": {"name": "r²SCAN", "program": "dft", "known_error": "In our tests on 21 metals, its reflectance near 633 nm missed the measured one by 4 percentage points in the median, but by 19 to 28 in copper, TiN and AuAl₂, and in an earlier test by 38 in VN."}, "notes": ["The spectrum is that of independent particles, without local fields or spin–orbit coupling. The free electrons' damping isn't calculated, but taken as 0.1 eV. The transitions between bands are smeared by 0.1 eV, and their lifetimes, which would smooth peaks and dips, are left out.", "A reflectance is a flat surface's at normal incidence, and the colour is that of its mirror reflection in daylight. They and ε are means over polarisations. The film is free-standing and has that mean ε, and the sunlight is AM1.5G. The sphere is far smaller than the wavelength, and a value for a range is a mean over photon energy. The dip is the lowest clear local minimum from 390 to 750 nm, and its place is only rough.", "r²SCAN puts the filled d bands of Au too high, so any transitions from them begin too low, in a true metal by some tenths of an eV.", "The lowest plasmon is taken as the first energy at which ε₁ rises through zero with an ε₂ under 2, or under 5 if that zero is sharp. The strongest peak of energy loss can lie far higher. Over 8 eV ε₁ often grazes zero, so the plasmon can be many eV wide, and another zero could have counted. Its energy hasn't been tested against measurement."], "structure": {"cell": {"a": 4.406, "c": 25.796}, "sites": [["Y", "3a", 0, 0, 0], ["Au", "6c", 0, 0, 0.1332], ["Au", "6c", 0, 0, 0.3967], ["Zn", "6c", 0, 0, 0.2468], ["Al", "3b", 0, 0, 0.5]], "relaxed_in": "r²SCAN", "starting_structure": "a calculated one from the Alexandria database"}, "values": {"unscreened_plasma_energy_of_free_electrons_eV": 6.33, "least_unscreened_plasma_energy_over_polarisations_eV": 5.29, "polarisation_of_plasmon_and_onset": "across c", "lowest_plasmon_eV": 11.9, "interband_onset_eV": null, "reflectance_percent": {"450 nm": 64, "550 nm": 64, "633 nm": 68, "650 nm": 71}, "permittivity_at_633_nm": {"ε1": -12, "ε2": 15}, "dip_in_reflectance": {"wavelength_nm": 580, "reflectance_percent": 63}, "interband_ε2": {"0.5 eV": 69, "0.75 eV": 62, "1 eV": 46, "1.25 eV": 37, "1.5 eV": 23, "2 eV": 15, "3 eV": 11, "5 eV": 5.9}, "plasmonic_quality_−ε1/ε2_at_633_nm": 0.78, "colour_CIELAB": {"L*": 85, "a*": -1, "b*": 0, "C*": 1}, "sunlight_absorbed_by_an_opaque_piece_percent": 26, "daylight_through_a_10_nm_film_percent": 24, "width_of_hyperbolic_range_eV": 0.0, "absorption_of_a_small_sphere_in_water_um2_per_um3": {"400 to 700 nm": 17, "700 to 1350 nm": 2.9}, "mean_interband_ε2_from_800_to_2500_nm": 47}, "ground_state": {"method": "r²SCAN", "program": "dft", "energy_above_hull_meV_per_atom": 55, "magnetic_order": "none"}, "notes_on_the_results": {"notes": ["The free electrons' plasma energy is 6.33 eV (6.8 across c and 5.3 along c). The plasmon is given for light polarised across c, where the crystal conducts best. That polarisation's ε₁ first rises through zero at 7.41 eV, but with an ε₂ of 3.1 that is too damped to count as a plasmon. With such a loss a zero counts only if its width is under a fifth of its energy, and this one's width is more than that energy. The lowest zero that is sharp, or has little loss, is the plasmon at 11.90 eV.", "Up to 8 eV, the mean ε₂ of the transitions between bands has a local peak of 6.1 at 4.9 eV. For light polarised across c, the ε₂ of the transitions between bands is already over 1 at 0.3 eV, the lowest energy that is looked at, so no onset is given. A clear window, in which it stays under 1 just above the plasmon, is looked for only where the plasmon lies under 5 eV.", "At 633 nm, depending on the polarisation, it reflects 67% across c and 70% along c, a contrast of 3 points.", "The absorption of a small sphere of it in water has no strong, clear peak between 0.5 and 5 eV, but rises to 80 μm² per μm³ by 5 eV. The sphere's plasmon needs ε₁ near −3.5 and a small ε₂.", "From 7.10 eV to 7.40 eV, ε₁ is negative for one polarisation and positive for another. But to count as hyperbolic it has to be larger in size than ε₂ in both, and no such range is 0.05 eV wide. Within that stretch it comes nearest at 7.17 eV, where ε is −0.22 + 3.0i across c and 0.20 + 2.5i along c."]}, "run_times": {"this_property": ["r²SCAN single point with independent-particle optics (8 atoms, 400 k-points, 107 bands, k·p interpolation between the k-points): 64 s on 4 vCPUs (AMD EPYC)."]}}